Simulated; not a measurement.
{"material": "amorphous B₅₇La₃₁Al₁₂ oxide", "family": "silicate glasses and oxynitrides", "design": {"base": "B", "second": "La", "second_percent": 31, "third": "Al", "third_percent": 12, "fourth": null, "fourth_percent": 0, "nitrogen": 0}, "nominal_atomic_percent": {"Al": 4.8, "B": 22.8, "La": 12.4, "O": 60.0}, "method": "The learned potential PET-MAD-S 1.6 cooled 6 melts of about 100 atoms (starting temperature 3300 to 3800 K) at 91 to 110 K/ps, with its pressure corrected to DFT's, to 45% of their starting temperature, and then to 300 K in a few ps. r²SCAN+rVV10 then relaxed each glass's atoms and volume at 0 K. Springs kept the hot anions from pairing. So fast a quench leaves more disorder than a real glass has, and the composition may really crystallise or unmix. VASP then calculated the cells in r²SCAN+rVV10 at one k-point, without spin. A cell counts as relaxed if no force is over 0.15 eV/Å. A learned potential proposes how the ions follow a strain or a field, and directions in which it slides are pinned. That can leave one cell's modulus a fifth too high. The moduli are Voigt's averages, an upper bound. Neighbours are counted within 1.32 times the cation's usual distance to its three nearest anions, and their means are over the cations. The mean bond length averages each kind of bond's median. The formation energy is from the elements' crystals and molecules, whose runs had their own cutoff and k-meshes, with no correction. ε∞ and the Born charges are plain r²SCAN's. The spectrum is VASP's r²SCAN+U, with a U of 3 eV on La's 4f shell, in Dudarev's form. It is of independent electrons on a 2×2×2 mesh, with the empty bands raised by HSE06's shift from r²SCAN+U's levels. Tauc's line is fitted where α is 30,000 to 200,000 per cm, and no gap is given where it ends well below the cells' lowest transitions. The index is at 633 nm, from ε∞ in a finite field, with that spectrum's dispersion.", "check_against_measurements": {"summary": "Against measurements on dense films and bulk glasses of oxides and oxynitrides, this method's mean error, and its root-mean-square error in a change, were: density 1% low and 5% (45 cases); Young's modulus 18% low and 21% (29 cases); index 1% high and 3% (34 cases); dielectric constant κ 3% low and 37% (76 cases); Tauc gap 13% low and 23% (31 cases, and 1 with no value). Over amorphous materials of all sorts, they were 1% high and 2% for 50 bond lengths, and 1% high and 13% for 53 coordination numbers. No formation energy or thermal conductivity was compared. Those cases had no U on La, so the Tauc gap and the index with it haven't been compared with measurements.", "properties": {"density": {"bar": "met", "least_change_taken_as_resolved": "12%"}, "Young's modulus": {"bar": "missed, with an error in a change of 21% (23% among films), against a bar of 11% and 64% for predicting no change", "least_change_taken_as_resolved": "26%"}, "refractive index": {"bar": "missed, with an error in a change of 4.1% among films, against a bar of 3.5% and 19% for predicting no change", "least_change_taken_as_resolved": "7%"}, "dielectric constant κ": {"bar": "missed, with an error in a change of 37% (45% among films), against a bar of 15% and 90% for predicting no change", "least_change_taken_as_resolved": "57%"}, "Tauc gap": {"bar": "missed, with an error in a change of 23%, against a bar of 9% and 39% for predicting no change", "least_change_taken_as_resolved": "26%"}, "mean bond length": {"bar": "missed, with an error in a change of 2.7% among films, against a bar of 2% and 22% for predicting no change", "least_change_taken_as_resolved": "4%"}, "mean coordination number": {"bar": "missed, with an error in a change of 13% (15% among films), against a bar of 10% and 69% for predicting no change", "least_change_taken_as_resolved": "17%"}}}, "known_limit": "In the comparison with measurements, five of nine films with much La or Zr had a calculated κ of 1.6 to 1.8 times the measured one, though two of LaLuO₃ had a third too little. So a rise in κ that comes from adding either may not be real.", "density_g_per_cm3": {"mean": 4.03, "standard_error": 0.044, "cells": 6}, "youngs_modulus_gpa": {"mean": 66.753, "standard_error": 4.917, "cells": 6}, "refractive_index": {"mean": 1.752, "standard_error": 0.008, "cells": 4}, "static_dielectric_constant": {"mean": 11.293, "standard_error": 0.413, "cells": 4}, "tauc_gap_ev": {"mean": 6.279, "standard_error": 0.082, "cells": 4}, "mean_coordination": {"mean": 4.746, "standard_error": 0.052, "cells": 6}, "mean_bond_length_angstrom": {"mean": 2.031, "standard_error": 0.012, "cells": 6}, "formation_energy_ev_per_atom": {"mean": -3.072, "standard_error": 0.009, "cells": 6}, "reuss_lower_bound_on_youngs_modulus_gpa": 48.68, "neighbours": {"Al": {"O": {"number": 4.414, "median_distance_angstrom": 1.781}}, "B": {"O": {"number": 3.066, "median_distance_angstrom": 1.38}}, "La": {"O": {"number": 7.986, "median_distance_angstrom": 2.548}}, "O": {"Al": {"number": 0.356, "median_distance_angstrom": 1.781}, "B": {"number": 1.167, "median_distance_angstrom": 1.38}, "La": {"number": 1.642, "median_distance_angstrom": 2.548}}}, "spectrum": {"note": "Near and below the gap it includes the defect states that so fast a quench leaves.", "photon_energy_ev": [5.3, 5.8, 6.3, 6.8, 7.3, 7.8, 8.3, 8.8, 9.3], "epsilon_2": [0.0, 0.001, 0.034, 0.203, 0.626, 1.389, 2.369, 2.983, 3.297]}, "notes_on_the_results": {"remarks": ["HSE06's highest filled and lowest empty levels at Γ, which may be a defect's, lie 6.18, 5.74, 6.01, 5.86 eV apart in the cells. It puts the six levels on each side of the gap 1.16 eV further apart, on average, than r²SCAN+U does.", "Tauc's line is fitted to the cells' mean r²SCAN+U spectrum of independent electrons, raised by that much, where α is 30,000 to 200,000 cm⁻¹. α first reaches 10,000 cm⁻¹ at 6.45 eV and 100,000 cm⁻¹ at 7.30 eV.", "The cells' own indices are 1.734, 1.744, 1.765, 1.765, and those cells' mean density is 4.055 g/cm³."]}, "run_times": ["melt and quench on the learned potential PET-MAD-S 1.6 (with VASP's single points, to correct its pressure), 6 runs (100 atoms): 6,269 to 7,016 s each on 4 vCPUs (AMD EPYC).", "r²SCAN+rVV10 relaxation in VASP, 6 runs (100 atoms): 370 to 1,693 s each on 16 vCPUs (AMD EPYC).", "r²SCAN response to a field in VASP, 4 runs (100 atoms): 1,888 to 3,149 s each on 16 vCPUs (AMD EPYC).", "r²SCAN+rVV10 force constants in VASP, 4 runs (100 atoms): 728 to 1,254 s each on 16 vCPUs (AMD EPYC).", "r²SCAN+rVV10 elastic constants in VASP, 6 runs (100 atoms): 1,144 to 1,977 s each on 16 vCPUs (AMD EPYC, Intel Xeon).", "HSE06 levels in VASP, 4 runs (100 atoms): 227 to 319 s each on 16 vCPUs (AMD EPYC).", "r²SCAN+U levels in VASP, 4 runs (100 atoms): 167 to 203 s each on 4 vCPUs (AMD EPYC, Intel Xeon).", "r²SCAN+U optical spectrum in VASP, 4 runs (100 atoms): 674 to 768 s each on 16 vCPUs (AMD EPYC, Intel Xeon)."]}